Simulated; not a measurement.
{"material": "amorphous SiO₂/largely crystalline HfO₂ with an oxide layer of 50% La and 50% Na", "family": "dipole layers between amorphous silica and largely crystalline hafnia", "design": {"dopant": "Na", "codopant": "La", "share": 50}, "added_cations_1e14_per_cm2": {"La": 3.63, "Na": 3.63}, "method": "Learned potentials made this structure. NEP89 quenched the two films, and PET-MAD relaxed them, and then, with every mass set to 25 u, melted the middle of the stack at 5000 K, held it at 3200 K for 4.5 ps, cooled it to 1400 K in 9 ps and then to 100 K, and relaxed it. r²SCAN at 500 eV (PAW, Γ point, dipole correction) then relaxed it for up to 12 steps, towards 0.12 eV/Å. Atoms tagged 0 stayed where the potentials put them, and those tagged 2 moved as one body. The undoped stacks' and crystalline oxides' values were calculated beforehand in the DFT code, with the same PAW files. A threshold shift is the vacuum step of a blank, which is the same stack with a layer of HfO₂, less this stack's.", "check_against_measurements": "This method missed its check: for six elements, differences between mean shifts were 0.32 V off, where 0.25 was allowed and predicting no change gives 0.44. That supports a large change's direction, and not its size. The other quantities are unchecked. No measured shift was compared for Na.", "limits": "There is no silicon channel, gate metal or fixed charge, and the layer was put at the interface by hand. The potentials have no explicit long-range electrostatics. PET-MAD's energies favour large dipoles more than r²SCAN's do, so it probably exaggerates differences between layers. The slab's free faces can set its gap. The melt's height is fixed by an assumed volume for each oxide, which the added thickness mostly repeats.", "note": "This is one small glass. Its step scatters from glass to glass by 0.6 to 1.2 V, depending on the layer, so only the mean of many is a prediction. A state's shares are as the DFT code divides it among the atoms, and another division would give other shares.", "zero_of_the_shifts": "The blank only adds HfO₂ to HfO₂, which should shift nothing, yet its vacuum step lies 0.26 ± 0.05 V from that of the stack with no layer, for an unknown cause. So the zero of these shifts is unsure by about that much, and those from the blank were mostly more negative than the measured ones.", "threshold_shift_of_all_cells_V": {"mean": -1.167, "standard_error": 0.083, "cells": 125, "mean_from_the_stack_with_no_layer": -0.897}, "r2SCAN": {"vacuum_step_hafnia_less_silica_eV": -1.647, "slab_gap_eV": 3.353, "highest_filled_state_shares": {"O": 0.95, "Si": 0.03, "Hf": 0.0, "La": 0.0, "Na": 0.02}, "lowest_empty_state_shares": {"O": 0.42, "Si": 0.0, "Hf": 0.58, "La": 0.0, "Na": 0.0}, "threshold_shift_V": 0.899, "largest_force_left_eV_per_angstrom": 0.089, "dopants": {"La": {"effective_coordination_number": 4.26, "oxygen_bond_angstrom": 2.332, "share_of_its_oxygens_on_Si": 0.44, "share_of_its_oxygens_on_Hf": 0.69}, "Na": {"effective_coordination_number": 4.39, "oxygen_bond_angstrom": 2.379, "share_of_its_oxygens_on_Si": 0.71, "share_of_its_oxygens_on_Hf": 0.29}}, "Si_O_Si_bridges": 41, "oxygens_on_one_Si": 14, "O_O_bonds": 0}, "structure_from_the_learned_potentials": {"cell_angstrom": [10.5, 10.5, 29.0], "elements": "O Si Si O Si Si O O O O O O O O Si Si O Si O O Si O Si O O O O O O O O O Si Si Si Si O Si O O O O O O O O O Si Si Si O O Si O Si Si Si O O Si O Si O O O O O O O O Si O O O O Hf O Hf Hf O O Hf O O Hf O O O O O O O O O Hf O O O O Hf Hf O Hf Hf Hf O O Hf O Hf O O Hf Hf Hf O Hf O Hf Hf O Hf O O O O O O O O O O O O Hf O O Hf O O Hf Hf O O O La O Na La O La Na O O O La Na O Na O", "tags": "0011110101001001111010101000011110000011100111111000010001011110000010012121122121112112222211121212122112222122222112121111111221211112222112121111111111111111", "positions_angstrom": [[3.792, 8.636, 7.788], [7.759, 6.128, 6.055], [8.512, 0.911, 8.79], [5.263, 7.913, 14.026], [10.228, 8.896, 8.886], [4.04, 0.986, 11.769], [2.529, 9.743, 5.859], [4.23, 5.48, 10.052], [0.84, 8.974, 7.662], [9.668, 7.362, 9.025], [9.82, 1.981, 8.19], [0.315, 0.647, 6.17], [0.113, 9.366, 10.346], [5.934, 2.507, 5.764], [5.158, 8.145, 8.529], [4.644, 6.778, 11.035], [1.956, 4.776, 13.67], [3.098, 1.6, 9.119], [2.575, 10.231, 17.447], [5.305, 6.587, 8.147], [9.246, 2.695, 12.268], [7.894, 6.068, 7.666], [0.441, 4.438, 14.213], [7.062, 10.428, 5.719], [6.773, 3.235, 9.588], [6.581, 5.103, 5.607], [7.075, 1.338, 7.917], [5.059, 8.904, 5.482], [7.426, 7.683, 5.646], [5.161, 8.077, 10.137], [1.484, 9.475, 13.323], [5.272, 1.76, 11.001], [8.007, 3.689, 10.504], [0.003, 4.905, 6.194], [1.467, 10.311, 6.944], [2.9, 5.617, 5.988], [6.392, 8.9, 7.787], [5.436, 4.038, 6.072], [9.405, 2.739, 10.598], [3.383, 7.224, 11.897], [7.798, 3.516, 12.132], [0.161, 3.307, 6.041], [8.515, 2.015, 5.868], [10.31, 3.762, 12.875], [3.512, 1.892, 13.012], [7.496, 0.86, 10.075], [2.803, 3.134, 9.377], [0.715, 2.153, 16.46], [6.014, 1.709, 9.535], [7.073, 1.446, 6.298], [10.377, 5.223, 7.793], [4.625, 1.343, 8.496], [3.629, 8.592, 6.152], [8.671, 5.075, 9.948], [6.535, 8.962, 6.148], [9.963, 1.967, 6.57], [4.356, 5.309, 8.412], [2.525, 7.259, 14.643], [9.2, 5.596, 5.473], [2.951, 5.706, 14.638], [2.914, 0.817, 10.569], [5.744, 6.419, 13.705], [9.042, 9.957, 8.372], [1.372, 5.433, 5.52], [4.016, 4.548, 5.401], [2.956, 5.472, 7.613], [5.168, 4.098, 7.687], [2.117, 0.875, 8.017], [0.301, 3.276, 15.348], [3.246, 7.139, 5.58], [9.157, 5.873, 8.646], [5.802, 6.208, 12.05], [4.283, 7.399, 23.599], [6.202, 3.991, 17.567], [0.786, 10.214, 23.554], [2.441, 2.911, 19.261], [4.326, 3.591, 19.967], [0.785, 3.594, 22.064], [4.286, 8.845, 22.077], [0.652, 3.587, 19.994], [6.037, 5.009, 21.583], [2.569, 10.077, 19.324], [2.363, 7.451, 17.949], [9.943, 1.87, 17.47], [4.284, 3.593, 22.066], [10.21, 5.714, 14.854], [2.527, 5.115, 16.075], [6.037, 10.259, 21.593], [0.784, 4.959, 23.539], [7.783, 10.213, 23.554], [7.787, 4.96, 23.539], [2.535, 5.008, 21.583], [7.188, 6.121, 14.392], [2.045, 2.607, 17.318], [2.953, 6.731, 19.612], [7.782, 2.155, 23.595], [7.807, 8.906, 19.897], [7.782, 7.4, 23.598], [1.209, 1.151, 19.556], [6.034, 6.255, 23.169], [3.451, 8.721, 13.323], [4.283, 2.153, 23.597], [0.785, 8.847, 22.08], [9.546, 4.853, 19.469], [1.167, 5.778, 17.343], [2.536, 2.479, 21.782], [9.535, 7.732, 21.788], [7.785, 8.846, 22.078], [9.534, 10.259, 21.598], [5.95, 4.553, 19.367], [6.034, 7.732, 21.786], [2.534, 10.26, 21.595], [9.534, 6.254, 23.169], [9.533, 1.012, 23.178], [2.534, 6.255, 23.169], [2.522, 4.942, 18.729], [9.77, 7.984, 19.028], [0.785, 2.156, 23.594], [5.954, 0.333, 19.517], [6.034, 1.008, 23.176], [1.138, 0.933, 15.51], [9.715, 0.824, 19.213], [9.286, 8.518, 14.55], [5.082, 6.388, 19.15], [5.802, 9.498, 18.16], [7.341, 7.602, 16.886], [9.79, 9.79, 18.121], [9.534, 2.48, 21.784], [4.289, 10.211, 23.551], [10.229, 7.35, 17.091], [4.286, 4.959, 23.54], [3.595, 9.852, 15.03], [7.637, 1.264, 18.978], [7.802, 3.83, 19.943], [6.599, 7.745, 18.666], [9.535, 5.008, 21.582], [6.033, 2.48, 21.783], [7.783, 3.594, 22.065], [2.535, 7.734, 21.787], [3.984, 8.673, 19.996], [8.689, 6.971, 15.475], [2.534, 1.01, 23.177], [8.242, 6.463, 19.198], [0.785, 7.4, 23.598], [4.472, 10.036, 12.259], [7.563, 2.514, 16.704], [0.889, 8.89, 19.988], [0.69, 3.517, 9.294], [9.951, 9.456, 12.504], [4.073, 1.072, 19.419], [3.773, 1.437, 15.539], [3.501, 3.892, 11.634], [4.503, 5.404, 14.209], [5.967, 1.287, 16.084], [9.483, 1.26, 12.881], [1.366, 9.106, 15.887], [5.809, 9.288, 15.777], [0.488, 6.363, 19.481], [1.322, 1.42, 13.265], [10.047, 4.613, 17.599]]}, "structure_after_r2SCAN": {"cell_angstrom": [10.5, 10.5, 29.0], "elements": "O Si Si O Si Si O O O O O O O O Si Si O Si O O Si O Si O O O O O O O O O Si Si Si Si O Si O O O O O O O O O Si Si Si O O Si O Si Si Si O O Si O Si O O O O O O O O Si O O O O Hf O Hf Hf O O Hf O O Hf O O O O O O O O O Hf O O O O Hf Hf O Hf Hf Hf O O Hf O Hf O O Hf Hf Hf O Hf O Hf Hf O Hf O O O O O O O O O O O O Hf O O Hf O O Hf Hf O O O La O Na La O La Na O O O La Na O Na O", "tags": "0011110101001001111010101000011110000011100111111000010001011110000010012121122121112112222211121212122112222122222112121111111221211112222112121111111111111111", "positions_angstrom": [[3.792, 8.636, 7.788], [7.759, 6.128, 6.055], [8.518, 0.906, 8.788], [5.365, 7.867, 13.912], [10.224, 8.895, 8.873], [4.069, 0.955, 11.746], [2.529, 9.743, 5.859], [4.258, 5.436, 10.042], [0.84, 8.974, 7.662], [9.665, 7.364, 9.033], [9.82, 1.981, 8.19], [0.315, 0.647, 6.17], [0.143, 9.395, 10.316], [5.934, 2.507, 5.764], [5.158, 8.145, 8.529], [4.702, 6.726, 11.003], [2.079, 4.738, 13.54], [3.099, 1.597, 9.115], [2.681, 10.173, 17.346], [5.305, 6.587, 8.147], [9.286, 2.662, 12.235], [7.894, 6.068, 7.666], [0.576, 4.378, 14.098], [7.062, 10.428, 5.719], [6.782, 3.236, 9.591], [6.581, 5.103, 5.607], [7.075, 1.338, 7.917], [5.059, 8.904, 5.482], [7.426, 7.683, 5.646], [5.165, 8.059, 10.133], [1.531, 9.389, 13.259], [5.283, 1.76, 10.99], [8.02, 3.678, 10.503], [0.003, 4.905, 6.194], [1.467, 10.311, 6.944], [2.9, 5.617, 5.988], [6.392, 8.9, 7.787], [5.436, 4.038, 6.072], [9.399, 2.693, 10.568], [3.442, 7.118, 11.887], [7.85, 3.511, 12.138], [0.161, 3.307, 6.041], [8.515, 2.015, 5.868], [10.416, 3.702, 12.774], [3.552, 1.834, 13.011], [7.492, 0.846, 10.064], [2.791, 3.126, 9.378], [0.832, 2.078, 16.348], [6.022, 1.707, 9.523], [7.073, 1.446, 6.298], [10.377, 5.223, 7.793], [4.625, 1.343, 8.496], [3.629, 8.592, 6.152], [8.695, 5.06, 9.951], [6.535, 8.962, 6.148], [9.963, 1.967, 6.57], [4.356, 5.309, 8.412], [2.631, 7.182, 14.586], [9.2, 5.596, 5.473], [3.074, 5.637, 14.543], [2.923, 0.814, 10.565], [5.857, 6.374, 13.611], [9.038, 9.952, 8.361], [1.372, 5.433, 5.52], [4.016, 4.548, 5.401], [2.956, 5.472, 7.613], [5.168, 4.098, 7.687], [2.117, 0.875, 8.017], [0.469, 3.213, 15.232], [3.246, 7.139, 5.58], [9.157, 5.873, 8.646], [5.915, 6.171, 11.957], [4.408, 7.276, 23.478], [6.356, 3.871, 17.453], [0.91, 10.09, 23.433], [2.556, 2.825, 19.152], [4.453, 3.481, 19.842], [0.91, 3.47, 21.943], [4.41, 8.722, 21.956], [0.75, 3.469, 19.868], [6.162, 4.885, 21.461], [2.71, 9.982, 19.215], [2.468, 7.338, 17.82], [10.064, 1.799, 17.36], [4.409, 3.469, 21.945], [10.333, 5.64, 14.75], [2.655, 5.0, 15.96], [6.161, 10.135, 21.471], [0.909, 4.836, 23.418], [7.907, 10.089, 23.432], [7.912, 4.837, 23.418], [2.66, 4.884, 21.462], [7.303, 6.076, 14.287], [2.16, 2.517, 17.212], [3.053, 6.636, 19.481], [7.907, 2.032, 23.474], [7.892, 8.804, 19.79], [7.907, 7.276, 23.477], [1.348, 1.048, 19.452], [6.158, 6.132, 23.048], [3.508, 8.66, 13.25], [4.407, 2.03, 23.476], [0.91, 8.724, 21.958], [9.648, 4.747, 19.344], [1.272, 5.665, 17.217], [2.66, 2.355, 21.661], [9.66, 7.609, 21.666], [7.909, 8.723, 21.957], [9.658, 10.136, 21.476], [6.069, 4.444, 19.242], [6.158, 7.609, 21.665], [2.658, 10.136, 21.474], [9.658, 6.13, 23.048], [9.658, 0.888, 23.057], [2.659, 6.131, 23.048], [2.62, 4.838, 18.614], [9.881, 7.881, 18.924], [0.909, 2.032, 23.473], [6.109, 0.203, 19.405], [6.158, 0.884, 23.055], [1.216, 0.845, 15.409], [9.854, 0.762, 19.109], [9.35, 8.46, 14.512], [5.188, 6.264, 19.019], [5.917, 9.387, 18.04], [7.458, 7.488, 16.801], [9.919, 9.701, 18.058], [9.658, 2.357, 21.662], [4.413, 10.088, 23.43], [10.336, 7.252, 16.993], [4.41, 4.835, 23.418], [3.679, 9.735, 14.965], [7.777, 1.152, 18.878], [7.92, 3.716, 19.833], [6.692, 7.632, 18.562], [9.66, 4.884, 21.461], [6.157, 2.356, 21.662], [7.908, 3.471, 21.944], [2.66, 7.61, 21.666], [4.113, 8.541, 19.878], [8.808, 6.881, 15.398], [2.659, 0.886, 23.056], [8.346, 6.364, 19.099], [0.909, 7.276, 23.477], [4.509, 9.992, 12.188], [7.692, 2.365, 16.552], [1.05, 8.749, 19.867], [0.689, 3.528, 9.292], [9.969, 9.425, 12.466], [4.234, 0.943, 19.318], [3.883, 1.313, 15.471], [3.484, 3.846, 11.59], [4.63, 5.352, 14.124], [6.116, 1.116, 15.939], [9.484, 1.237, 12.887], [1.448, 9.018, 15.813], [5.94, 9.193, 15.67], [0.589, 6.25, 19.352], [1.37, 1.353, 13.192], [10.135, 4.516, 17.469]]}, "run_times": ["melt and quench of 2 cells with the learned potential PET-MAD, 64 runs (160 atoms): 2,275 to 6,032 s each on 4 vCPUs (AMD EPYC, Intel Xeon).", "r²SCAN relaxation, 125 runs (160 atoms): 146 to 963 s each on 16 vCPUs (AMD EPYC, Intel Xeon).", "HSE06 single point, 4 runs (160 atoms): 442 to 851 s each on 16 vCPUs (AMD EPYC, Intel Xeon)."]}